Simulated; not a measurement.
{"formula": "Zr3Pd4Sb4", "space_group": "I-42m", "property": "large polarons", "method": {"name": "r²SCAN, by Fröhlich's model and Feynman's solution of it, from the band masses, the Born charges and the vibrations at Γ", "program": "dft", "known_error": "In our tests on six simple semiconductors and halides, the electrons' coupling lay within 20% of the value that follows from measurements in five (listed by Devreese, arXiv:cond-mat/0004497) and was half of it in CuCl (whose measured phonon we took from memory), and holes, edges of d or f bands and compounds of Pb, Bi or Po weren't tested."}, "notes": ["Spin–orbit coupling is left out. Where an edge is made of the levels of Sb, other than s levels, it can change that carrier's mass severalfold, and the other values change with the mass.", "Masses are in electron masses, at the polar phonons' energy from each band edge, and α is the Fröhlich coupling. The model leaves out short-range forces, which can trap a carrier whatever its α.", "Here k is in the reciprocal vectors of the cell that is given."], "caution": "Some of these results are doubtful; see the notes after them.", "structure": {"cell": {"a": 6.347, "c": 12.518}, "sites": [["Zr", "2a", 0, 0, 0], ["Zr", "4d", 0, 0.5, 0.25], ["Pd", "8i", 0.2401, 0.2401, 0.1288], ["Sb", "4c", 0, 0.5, 0], ["Sb", "4e", 0, 0, 0.2604]], "relaxed_in": "r²SCAN", "starting_structure": "a calculated one from the Open Quantum Materials Database"}, "values": {"electron_frohlich_coupling": 0.162, "electron_polaron_binding_meV": 4.1, "electron_polaron_mass_m_e": 0.7, "hole_frohlich_coupling": null, "hole_polaron_binding_meV": null, "hole_polaron_mass_m_e": null, "mean_longitudinal_polar_phonon_meV": 26}, "ground_state": {"method": "r²SCAN", "program": "dft", "energy_above_hull_meV_per_atom": 0, "magnetic_order": "none"}, "notes_on_the_results": {"notes": ["ε∞ is 17.10 and ε₀ is 20.0, and 1/ε∞ − 1/ε₀, as a mean over directions, is 0.00845. The longitudinal polar modes that screen most lie between 22 and 27 meV.", "Electrons, at the zone-boundary point k = (0, 0, 1): the conductivity mass is 0.68, and α uses ⟨√m⟩² = 0.68. Summed over the polar modes, α is 0.16, and with a mean phonon of 26 meV the length √(ħ/2mω) is 14.8 Å. The polaron is bound by 4.1 meV, and its mass is 0.70.", "Holes, at the zone-boundary point k = (0.5, 0.5, 0): the conductivity mass is 0.64, and α uses ⟨√m⟩² = 0.80. Summed over the polar modes, α is 0.17, and with a mean phonon of 26 meV the length √(ħ/2mω) is 13.7 Å. The polaron is bound by 4.5 meV, and its mass is 0.67. With the band's anisotropy, the coupling is taken to add to the polaron's mass as α = 0.24 would in a round band. By direction and band, the masses run from about 0.40 to 5.3 or more, so one mass stands for them only roughly. None of these numbers for the holes counts as a value, since in r²SCAN another valley at Γ, or a flat stretch of the band, lies within 0.05 eV of their edge, and the model leaves that out.", "With so narrow a calculated gap, ε∞ and a light band's mass can be far off, and the polarons' values with them.", "The remaining notes are on the crystal's structure and ground state.", "Without spin–orbit coupling, a narrow gap in r²SCAN of a compound of Sb, Te, Hg or Tl can be too wide as well as too narrow."]}, "run_times": {"this_property": ["r²SCAN DFPT Γ-point phonons, permittivity and Born charges with their ground state (11 atoms, 5×5×5 k-mesh, further k-points of its own for the field's response): 79 s on 16 vCPUs (AMD EPYC).", "r²SCAN single point with band energies, 4 runs (11 atoms, 5×5×5 k-mesh): from 15 s (bands at 3 k-points) to 48 s (bands at 49 k-points) on 4 vCPUs (Intel Xeon), summing to 2.0 min.", "Together these used 29 vCPU-minutes."]}}